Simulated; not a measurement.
{"formula": "NaPaNpSe4", "space_group": "Imma", "property": "Bader charges", "method": {"name": "r²SCAN+rVV10, with Bader's analysis of the density", "program": "our DFT code", "known_error": "In our tests on over 100 crystals, our DFT code's and VASP's mean charges of an element differed by 0.01 e in the median, and by about 0.3 e at most, in perchlorates, where our DFT code's match a calculation with all the electrons."}, "notes": ["A Bader charge is not an oxidation state: in a salt it's usually smaller, and in an alloy it also counts how the atoms share the space.", "Our own script averages the atoms' charges, and gives any maximum of the density on a bond between two like atoms of a non-metal or metalloid to those atoms.", "The values leave out spin–orbit coupling.", "The remaining notes are on the crystal's structure and ground state.", "Few compounds of Pa have been made, so a missing competing phase is likelier than usual.", "A partly filled 5f shell has several states in r²SCAN, and a calculation can end in one that is up to 0.1 eV per atom above the lowest, with another gap and another ranking of the magnetic orders.", "The ground state's moments on protactinium and neptunium are the spins alone, without the orbital moments that spin–orbit coupling brings. The real moments on protactinium and neptunium, and their order, may be quite different, or they may vanish.", "r²SCAN puts the filled 5f levels of protactinium and neptunium too high and the empty ones too low, so the real gap may be much wider than r²SCAN's.", "The ground state's two gaps alone don't show whether spin–orbit coupling has inverted the bands.", "With spin–orbit coupling a gap in r²SCAN+rVV10 is usually too narrow, unless the bands are inverted, so it needn't be nearer the real one than the gap without.", "r²SCAN+rVV10 can choose the wrong magnetic order, or give one to a crystal that really has none."], "structure": {"cell": {"a": 8.574, "b": 8.599, "c": 12.079}, "sites": [["Na", "4e", 0, 0.25, 0.6217], ["Pa", "4c", 0.25, 0.25, 0.25], ["Np", "4a", 0, 0, 0], ["Se", "8h", 0, 0.0249, 0.2439], ["Se", "8i", 0.2312, 0.25, 0.0145]], "relaxed_in": "r²SCAN+rVV10", "starting_structure": "a calculated one from the Alexandria database"}, "values": {"mean_charges_e": {"Na": 0.86, "Pa": 2.12, "Np": 1.82, "Se": -1.2}, "mean_basin_volumes_Å3": {"Na": 10.9, "Pa": 21.8, "Np": 22.3, "Se": 41.1}}, "ground_state": {"method": "r²SCAN+rVV10", "program": "our DFT code", "energy_above_hull_meV_per_atom": 79, "magnetic_order": "ferromagnetic"}, "run_times": {"this_property": ["Our DFT code, r²SCAN+rVV10 single point with Bader charges (14 atoms, 128 k-points, spin-polarised): 5.8 min on 16 vCPUs (Intel Xeon)."]}}